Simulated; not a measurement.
{"formula": "FeGa2Al6", "space_group": "P-62m", "property": "altermagnetism and spin splitting", "method": {"name": "r²SCAN", "program": "dft", "known_error": "Its classing of a given order agreed with a second analysis for all 137 antiferromagnets in our tests, so it is as sure as the calculated order and structure."}, "notes": ["The remaining notes are on the crystal's structure and ground state.", "r²SCAN puts the magnetic metals Cr, Fe and Co too low in energy beside many of their compounds, so one that has been made can seem unstable, most of all where that element is among its competing phases.", "r²SCAN can give a metal moments that are too large, or that the real one lacks, and can choose the wrong order."], "values": {"is_altermagnet": false, "largest_spin_moment_within_a_sphere_μB": 0.93}, "structure": {"cell": {"a": 6.999, "c": 3.274}, "sites": [["Fe", "1a", 0, 0, 0], ["Ga", "2d", "1/3", "2/3", 0.5], ["Al", "3f", 0.362, 0, 0], ["Al", "3g", 0.7439, 0, 0.5]], "relaxed_in": "r²SCAN", "starting_structure": "a calculated one from the Alexandria database"}, "ground_state": {"method": "r²SCAN", "program": "dft", "energy_above_hull_meV_per_atom": 57, "magnetic_order": "antiferromagnetic"}, "notes_on_the_results": {"notes": ["In the calculated order, spins are parallel out to 6.55 Å, and opposed in 2/3 of the Fe–Fe pairs at 7.00 Å and in 2/3 at 7.73 Å. The real crystal's pattern can be another.", "It isn't an altermagnet, since a translation takes one spin's atoms to the other's, which makes the two spins' bands the same at every k-point. None of the orders that were searched is one."]}}